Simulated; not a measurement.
{"formula": "Bi6WO12", "space_group": "R-3", "property": "thermal expansion", "method": {"name": "the quasi-harmonic approximation to first order (Grüneisen's relation), by finite displacements in r²SCAN+rVV10", "program": "The DFT code for the forces and stresses, with our own scripts for the phonons and their sums", "known_error": "In our test of r²SCAN on 31 insulators without moments, mostly simple and all bonded in three dimensions, the mean coefficient near 300 K was typically 9% from the measured one, and nine in ten were within 20%, while the seven whose axes were compared, all uniaxial, were typically 1 × 10⁻⁶/K off along an axis and 4 at worst, which a crystal that expands more may exceed."}, "notes": ["The phonons are frozen waves at one special wavevector, in a supercell of 38 atoms, with the crystal pulled and pushed by up to 0.8%.", "The modes and the stiffness are kept as at 0 K, so above 300 K a real crystal's coefficient usually rises further than these do.", "The full quasi-harmonic approximation, which lets the crystal soften as it swells, tends to overshoot in insulators. Here the full approximation takes each frequency as a straight line in the strain. In our test on seven cubic crystals, a fifth to a third of its rise over the first-order value came from that simplification.", "The listed modes are at the volume of 0 K, and their Grüneisen parameters are for pressure from all sides. A single mode's is less sure than a group's, above all at a low frequency.", "Left out are defects, melting and other changes of phase, and any anharmonicity beyond the modes' shift with strain.", "A mean coefficient is over the directions, and at one temperature unless a range is named. The bulk moduli are Reuss's bound. Those at 0 and 300 K are the static lattice's at those temperatures' volumes, so they have only the softening that comes from swelling. The modes are grouped by frequency, and their Grüneisen parameters are weighted by heat capacity. Those, the thermal pressures and any compliances are at the volume of 0 K with zero-point motion, and the mean coefficient is the thermal pressure over three times the modulus there.", "Wavevectors q are in the reciprocal axes of the conventional cell.", "The vibrations are calculated without spin–orbit coupling, which can shift them with such heavy atoms.", "The remaining notes are on the crystal's structure and ground state.", "Without spin–orbit coupling, a wide gap in r²SCAN+rVV10 of an oxide of Bi is typically within about 10% of the measured edge of absorption.", "With spin–orbit coupling a gap in r²SCAN+rVV10 is usually too narrow, so it needn't be nearer the real one than the gap without."], "caution": "Some of these results are doubtful; see the notes after them.", "values": {"mean_linear_expansion_at_300_K_1e-6_per_K": 8.5, "expansion_by_axis_at_300_K_1e-6_per_K": {"a": 6.2, "b": 6.2, "c": 13.1}, "thermal_pressure_by_axis_at_300_K_MPa_per_K": {"a": 1.7, "b": 1.7, "c": 3.2}, "compliances_at_0_K_per_TPa": {"S11 + S12": 6.27, "S13": -1.37, "S33": 5.48}, "mean_linear_expansion_by_temperature_1e-6_per_K": {"100 K": 6.9, "200 K": 8.1, "300 K": 8.5, "400 K": 8.7, "500 K": 8.8, "700 K": 8.9, "1000 K": 8.9, "1300 K": null}, "mean_linear_expansion_from_300_to_1000_K_1e-6_per_K": 8.8, "fully_quasi_harmonic_expansion_at_300_K_1e-6_per_K": 9.3, "mean_gruneisen_parameter_at_300_K": 0.89, "mean_frequency_by_third_of_the_modes_cm-1": {"lowest": 86, "middle": 230, "highest": 499}, "gruneisen_parameter_by_third_of_the_modes": {"lowest": 1.8, "middle": 0.3, "highest": 0.3}, "part_of_mean_expansion_by_third_of_the_modes_1e-6_per_K": {"lowest": 6.7, "middle": 1.1, "highest": 0.6}, "thermal_pressure_at_300_K_MPa_per_K": 2.0, "zero_point_swelling_percent_of_volume": 0.25, "volume_at_300_K_Å3_per_atom": 15.31, "density_at_300_K_g_per_cm3": 9.3, "static_bulk_modulus_GPa": 81, "bulk_modulus_at_0_K_GPa": 80, "bulk_modulus_at_300_K_GPa": 75, "heat_capacity_at_constant_pressure_at_300_K_J_per_K_mol_atoms": 21.1, "specific_heat_at_300_K_J_per_g_K": 0.246, "calculated_wavevectors": [{"at": "q = (1/2, 0, 1/2)", "modes_as_cm-1_and_gruneisen_parameter": [[38, 0.7], [43, 1.5], [48, 7.3], [52, 2.5], [53, 2.5], [55, 2.4], [64, 2.3], [69, 1.7], [80, 1.2], [87, 1.0], [91, 1.9], [93, 1.1], [104, 2.2], [105, 0.7], [111, 1.5], [125, 0.4], [129, 2.3], [140, 0.9], [145, 0.1], [149, 0.6], [154, 0.8], [166, 1.0], [175, 0.23], [182, 0.3], [184, 0.64], [191, 0.49], [198, 0.18], [223, 0.71], [238, 0.12], [238, 0.17], [243, -0.64], [275, -0.11], [280, 0.04], [280, 0.14], [285, -0.04], [291, 1.11], [302, 0.03], [321, 0.21], [333, 0.49], [341, 0.79], [342, -0.01], [376, 0.09], [388, 0.07], [394, 0.27], [427, 0.27], [469, 0.14], [496, 0.08], [509, 0.5], [516, 0.52], [522, 0.45], [525, 0.51], [554, 0.19], [580, -0.09], [607, 0.07], [643, 0.14], [655, 0.11], [815, 0.17]]}]}, "structure": {"cell": {"a": 10.357, "c": 9.315}, "sites": [["Bi", "18f", 0.0474, 0.2407, 0.6582], ["W", "3a", 0, 0, 0], ["O", "18f", 0.0423, 0.1704, 0.8835], ["O", "18f", 0.0398, 0.2012, 0.3869]], "relaxed_in": "r²SCAN+rVV10", "starting_structure": "a calculated one from the Alexandria database"}, "ground_state": {"method": "r²SCAN+rVV10", "program": "dft", "energy_above_hull_meV_per_atom": 16, "magnetic_order": "none"}, "notes_on_the_results": {"notes": ["As a check, another set that samples the zone more coarsely (one special wavevector, in a supercell of 38 atoms) gives a mean coefficient of 8.7 × 10⁻⁶/K and a mean Grüneisen parameter of 0.91, both at 300 K. Along an axis the two sets' coefficients differ by up to 0.4 × 10⁻⁶/K. Both sets were chosen by the learned potentials PET-OMAD and PET-OMat, which give 13.6 and 14.0 × 10⁻⁶/K for the mean coefficient at 300 K, on structures that the potentials relaxed and DFT didn't.", "By 1300 K its length along an axis has changed by over 1.7%, beyond which this first-order theory isn't trusted. At face value, and if the crystal stays solid, its mean coefficient is 8.9 × 10⁻⁶/K at 1300 K, which isn't counted as a result.", "In the coarser set of wavevectors, the Grüneisen parameters of the groups of modes differ by up to 0.16, and their mean frequencies by up to 3%.", "Modes with a negative Grüneisen parameter cancel 2% of what the rest adds to the mean coefficient. In the coarser set that share is 6%.", "In DFT the crystal has no imaginary mode at the wavevectors that were calculated for these numbers, near the volume that zero-point motion gives it. It is stable throughout the zone in the learned potentials PET-OMAD and PET-OMat, on structures that the potentials relaxed and DFT didn't.", "A separate calculation of its harmonic spectrum, by frozen waves, found no imaginary mode at its own wavevectors."]}, "run_times": {"this_property": ["The learned potential PET-OMAD, relaxation, and quasi-harmonic phonons in supercells (19-atom unit cell): 2.3 min on 4 vCPUs (Intel Xeon).", "The learned potential PET-MAD, relaxation, and quasi-harmonic phonons in supercells (19-atom unit cell): 2.6 min on 4 vCPUs (Intel Xeon).", "The learned potential PET-OMat, relaxation, and quasi-harmonic phonons in supercells (19-atom unit cell): 2.3 min on 4 vCPUs (Intel Xeon).", "r²SCAN+rVV10 single point, 192 runs: from 5 s (19 atoms, 100 k-points) to 49 s (38 atoms, 32 k-points) on 16 vCPUs, summing to 84 min.", "Together these used 23 vCPU-hours."]}}